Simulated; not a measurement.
{"formula": "Ba2GeO2Te2", "space_group": "P2_1/m", "property": "effective masses", "method": {"name": "r²SCAN+rVV10 without spin–orbit coupling or phonons, as the bare bands' conductivity masses, averaged over each edge's carriers at 300 K", "program": "The DFT code and BoltzTraP2 26.3.1", "known_error": "In our tests against HSE06 with spin–orbit coupling, r²SCAN's mean masses were 8% off for the electrons of 12 semiconductors and 13% off for the holes of nine, which were mostly too light."}, "notes": ["A carrier's mass is the harmonic mean over directions.", "The distance to the next band is the least at one k-point, among the states within 0.1 eV of the edge.", "Spin–orbit coupling on its heavy atoms can change the masses markedly.", "Values are capped at 50 mₑ. A heavier mass is only rough, and the interpolation's noise can make it far too light.", "Coordinates of k are in the reciprocal axes of the conventional cell.", "The remaining notes are on the crystal's structure and ground state.", "Without spin–orbit coupling, a narrow gap in r²SCAN+rVV10 of a compound of Sb, Te, Hg or Tl can be too wide as well as too narrow.", "With spin–orbit coupling a gap in r²SCAN+rVV10 is usually too narrow, so it needn't be nearer the real one than the gap without."], "structure": {"cell": {"a": 7.107, "b": 6.452, "c": 8.261, "beta": 106.4}, "sites": [["Ba", "2e", 0.1547, 0.25, 0.0544], ["Ba", "2e", 0.1742, 0.25, 0.54], ["Ge", "2e", 0.7784, 0.25, 0.6922], ["O", "4f", 0.0577, 0.5331, 0.2697], ["Te", "2e", 0.6113, 0.25, 0.3763], ["Te", "2e", 0.6178, 0.25, 0.9305]], "relaxed_in": "r²SCAN+rVV10", "starting_structure": "a calculated one from the Open Quantum Materials Database"}, "values": {"electron_mass_mₑ": 0.28, "electron_masses_by_direction_mₑ": {"along c": 0.12, "normal to the bc plane": 0.92, "along b": 0.99}, "electron_density_of_states_mass_mₑ": 0.46, "effective_density_of_conduction_states_at_300_K_per_cm3": 7.8e+18, "conduction_bottom_at": "zone-boundary point k = (0.5, 0, 0)", "distance_to_the_next_conduction_band_eV": 0.74, "hole_mass_mₑ": 1.3, "hole_masses_by_direction_mₑ": {"along b": 0.49, "at 2° from c": 3.2, "at 2° from the normal to the bc plane": "over 50"}, "hole_density_of_states_mass_mₑ": 2.8, "effective_density_of_valence_states_at_300_K_per_cm3": 1.1e+20, "valence_top_at": "Γ", "distance_to_the_next_valence_band_eV": 0.22}, "ground_state": {"method": "r²SCAN+rVV10", "program": "dft", "energy_above_hull_meV_per_atom": 82, "magnetic_order": "none"}, "notes_on_the_results": {"notes": ["Holes, whose edge lies at Γ: 0.49 mₑ along b, 3.20 at 2° from c and 61 at 2° from the normal to the bc plane, with a harmonic mean of 1.26. Their density-of-states mass, with all bands and valleys, is 2.75 mₑ. At the edge's own wavevector, the next band lies 0.31 eV lower. Among the states within 0.1 eV of the edge, that vertical distance falls to about 0.22 eV."]}, "run_times": {"this_property": ["r²SCAN+rVV10 single point with band energies, 6 runs (14 atoms, 24 k-points): from 10 s (bands at 48 k-points) to 25 s (bands at 320 k-points) on 16 vCPUs (AMD EPYC), summing to 1.9 min.", "BoltzTraP2, band interpolation and Boltzmann transport (14 atoms, 3 bands, 765 irreducible k-points): 21 s on 4 vCPUs (AMD EPYC).", "Together these used 32 vCPU-minutes."]}}